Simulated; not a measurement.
{"title": "The resistivity that dilute Sn adds to Rh", "method": "Plane-wave PAW DFT in our DFT code, at 570 eV with a Fermi–Dirac smearing of 0.1 eV. In a small cell of 64 sites, r²SCAN relaxed each defect from one or more shaken starts with no symmetry, and the lowest end was searched for lower electronic and magnetic states in each functional but LAK, which is run without spin, and only where r²SCAN finds no moment. A moment that gains under 0.01 eV is dropped. That form, and up to two within 0.2 eV of it, were then relaxed with their symmetry held in a large cell of 216 sites at the crystal's own lattice, which chose between them. The resistivity is that of a lone defect in the infinite metal, to all orders in the large cell's self-consistent potential (on 4×4×4 k-points), and is averaged over its equivalent sites and orientations. One at.% is one defect for each 100 of the crystal's atoms. PBEsol, RPBE and LAK take the same structure, scaled to their own volume of the crystal. It's the cold, dilute limit, with no phonons, clusters or Kondo effect, and with no spin–orbit coupling unless that is named.", "our tests": "In our r²SCAN tests on about ten symmetric defects in six good metals, a denser mesh or a smearing of 0.04 eV changed the resistivity by at most 2%, and a cell of half the size by at most 4% (or 5% for one very weak scatterer). On 28 impurities' places, about twice as many fresh starts of the same kinds found nothing lower by more than about 0.01 eV, but other kinds of start often did. The functionals' spread is no bound on the error. Where H, B, C, N, O, F, P, S, Cl or Ar stands for a host atom, it was also searched from farther off that site. That found a lower form or pair at about one site in five, as their records say. Other guests had that search only in a few roomy hosts. About 600 of the searched sites also had a wider search in VASP, which led to a still lower form or pair at about 4% of them, so some of the rest probably have one too.", "lab check": "This method passed its lab check on elemental metals. The main method differed from the measured residual resistivities of 67 solutes and vacancies, in 12 elemental metals, by 30% on average, where our limit for passing is 35%. The 6 vacancies were off by a factor of 1.6 on average (5 too high), and the 12 solutes in cobalt by a factor of 1.6 on average (11 too low). The worst was a magnetic solute, too low by a factor of 4.9 in r²SCAN, but within a quarter in three other functionals. The main method differed from 6 less certain values, among them Ru's only two, by a factor of 2.3 on average. We found no measurement for Rh, Ir or a compound.", "host": {"formula": "Rh", "structure": "fcc", "space group": "Fm-3m (225)", "a, b and c in r²SCAN, Å": [3.802, 3.802, 3.802]}, "defects": [{"defect": "Sn on the Rh site", "the added resistivity in the dilute limit, in µΩ·cm per at.%, as a mean over directions": {"r²SCAN": 3.29, "PBEsol": 3.35, "RPBE": 3.35, "LAK": 3.26}, "the methods' range, as % of their mean": 3, "that resistivity from the small cell, in r²SCAN": {"relaxed": 3.3, "with the host's atoms left on their sites": 3.21}, "the relaxed defect, in r²SCAN": {"nearest atoms' distances from it, Å (and those of their sites in the perfect crystal)": ["12 Rh at 2.73 (2.69)"], "largest move of a host atom, Å": 0.04, "swelling of the crystal at a fixed number of sites, Å³, from the stress": 5.7, "Bader charge, e": 0.91}, "search": {"starts": 1}}], "series": ["The resistivity of Sn in place of an atom in conductors for wiring", "The resistivity of foreign atoms on the Rh site of Rh"], "structures, in r²SCAN": {"crystal": {"primitive vectors, Å": [[0.0, 1.9011, 1.9011], [1.9011, 0.0, 1.9011], [1.9011, 1.9011, 0.0]], "atoms, Å": ["Rh 0 0 0"], "supercell, in primitive vectors": [[6, 0, 0], [0, 6, 0], [0, 0, 6]]}, "Sn on the Rh site": {"place in the crystal, Å": [0.0, 0.0, 0.0], "nearest atoms, from there": ["Sn 0 0 0", "Rh 1.932 1.932 0", "Rh -1.932 -1.932 0", "Rh 1.932 0 1.932", "Rh 0 -1.932 1.932", "Rh -1.932 0 -1.932", "Rh 0 1.932 -1.932", "Rh 0 1.932 1.932", "Rh -1.932 0 1.932", "Rh -1.932 1.932 0", "Rh 0 -1.932 -1.932", "Rh 1.932 0 -1.932", "Rh 1.932 -1.932 0", "Rh 0 0 3.801", "Rh 0 3.801 0", "Rh -3.801 0 0", "Rh 3.801 0 0", "Rh 0 -3.801 0", "Rh 0 0 -3.801"]}}, "run_times": ["r²SCAN relaxation of the perfect crystal in our DFT code (1 atoms): 4 s on 8 vCPUs (AMD EPYC).", "r²SCAN relaxations from several starts, without symmetry, in our DFT code (64 atoms): 1,610 s on 16 vCPUs (AMD EPYC).", "r²SCAN search for lower electronic states in our DFT code (64 atoms): 1,285 s on 16 vCPUs (AMD EPYC).", "PBEsol stresses of the perfect crystal, for its volume, in our DFT code (1 atoms): 6 s on 8 vCPUs (AMD EPYC).", "PBEsol search for lower electronic states in our DFT code (64 atoms): 119 s on 16 vCPUs (AMD EPYC).", "RPBE stresses of the perfect crystal, for its volume, in our DFT code (1 atoms): 6 s on 8 vCPUs (AMD EPYC).", "RPBE search for lower electronic states in our DFT code (64 atoms): 174 s on 16 vCPUs (AMD EPYC).", "r²SCAN relaxation in our DFT code (216 atoms): 97 s on 16 vCPUs (AMD EPYC).", "r²SCAN residual resistivity in our DFT code, 3 runs (64 to 216 atoms): 41 to 497 s each on 16 vCPUs (AMD EPYC).", "PBEsol residual resistivity in our DFT code (216 atoms): 331 s on 16 vCPUs (AMD EPYC).", "RPBE residual resistivity in our DFT code (216 atoms): 249 s on 16 vCPUs (AMD EPYC).", "LAK stresses of the perfect crystal, for its volume, in our DFT code (1 atoms): 7 s on 8 vCPUs (AMD EPYC).", "LAK residual resistivity in our DFT code (216 atoms): 381 s on 16 vCPUs (AMD EPYC).", "r²SCAN single point on the perfect supercell in our DFT code, 2 runs (64 to 216 atoms): 8 to 53 s each on 16 vCPUs (AMD EPYC).", "PBEsol single point on the perfect supercell in our DFT code (216 atoms): 42 s on 16 vCPUs (AMD EPYC).", "RPBE single point on the perfect supercell in our DFT code (216 atoms): 40 s on 16 vCPUs (AMD EPYC).", "r²SCAN stresses of the perfect crystal, for its volume, in our DFT code (1 atoms): 9 s on 8 vCPUs (AMD EPYC)."]}